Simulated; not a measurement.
{"formula": "Cs3U2SCl10", "space_group": "I4/mmm", "property": "effective masses", "method": {"name": "r²SCAN+U without spin–orbit coupling or phonons, as the bare bands' conductivity masses, averaged over each edge's carriers at 300 K", "program": "The DFT code and BoltzTraP2 26.3.1"}, "notes": ["A carrier's mass is the harmonic mean over directions.", "The distance to the next band is the least at one k-point, among the states within 0.1 eV of the edge.", "A density-of-states mass is that of one band with both spins which would hold as many carriers.", "The moments are held in their order, which a real crystal may have lost at 300 K. Another order, even of nearly the same energy, can halve or double a heavy mass.", "Values are capped at 50 mₑ. A heavier mass is only rough, and the interpolation's noise can make it far too light.", "These masses can depend strongly on the U, and with the same U two codes differed by a quarter in one of our tests. Real carriers in such a crystal may hop as small polarons, which are left out.", "In reality an actinide's 5f bands are much changed by spin–orbit coupling and by correlation, which are left out, so the figures for any edge that is made of them are only a rough guide.", "Coordinates of k are in the reciprocal axes of the conventional cell.", "The remaining notes are on the crystal's structure and ground state.", "The ground state's moments on uranium are the spins alone, without the orbital moments that spin–orbit coupling brings. The real moments on uranium, and their order, may be quite different, or they may vanish.", "In our tests on UO₂, CeO₂ and CeF₃, the gap in r²SCAN+U was about 1 to 3 eV too narrow (against the measured gaps in Chen and Kaltsoyannis, J. Phys. Chem. C 126, 11426, 2022; Lukens et al., Chemical Science, 2023; and Itoh et al., Journal of Luminescence, 2009).", "r²SCAN+U can choose the wrong magnetic order, or give one to a crystal that really has none."], "caution": "Some of these results are doubtful; see the notes after them.", "structure": {"cell": {"a": 7.453, "c": 21.241}, "sites": [["Cs", "2a", 0, 0, 0], ["Cs", "4d", 0, 0.5, 0.25], ["U", "4e", 0, 0, 0.3798], ["S", "2b", 0, 0, 0.5], ["Cl", "4e", 0, 0, 0.2561], ["Cl", "16m", 0.2462, 0.2462, 0.3741]], "relaxed_in": "r²SCAN+U (U = 1 eV on uranium)", "starting_structure": "a calculated one, made by putting other elements into a structure from the Materials Project or the Crystallography Open Database and relaxing it with the learned potential PET-OMat"}, "values": {"electron_mass_mₑ": 9.7, "electron_masses_by_direction_mₑ": {"in the ab plane": 29, "along c": 4.2}, "electron_density_of_states_mass_mₑ": 4.8, "effective_density_of_conduction_states_at_300_K_per_cm3": 2.7e+20, "conduction_bottom_at": "zone-boundary point k = (0, 0, 1)", "distance_to_the_next_conduction_band_of_its_spin_eV": 0.2, "distance_to_the_conduction_bottom_of_the_other_spin_eV": 1.0, "hole_mass_mₑ": 20, "hole_masses_by_direction_mₑ": {"in the ab plane": "over 50", "along c": 8.6}, "hole_density_of_states_mass_mₑ": 9.2, "effective_density_of_valence_states_at_300_K_per_cm3": 7e+20, "valence_top_at": "zone-boundary point k = (0, 0, 1)", "distance_to_the_next_valence_band_of_its_spin_eV": 1.11, "distance_to_the_valence_top_of_the_other_spin_eV": 1.24}, "ground_state": {"method": "r²SCAN+U", "program": "dft", "energy_above_hull_meV_per_atom": 60, "magnetic_order": "ferromagnetic", "kind_of_order_is_decided_in_this_method": false}, "notes_on_the_results": {"notes": ["Holes, whose edge lies at the zone-boundary point k = (0, 0, 1): 58 mₑ in the ab plane and 8.57 along c, with a harmonic mean of 19.8. Their density-of-states mass, that of one band with both spins which would hold as many carriers as all their valleys do, is 9.22 mₑ. At the edge's own wavevector, the next band of its spin lies 1.18 eV lower. Among the states within 0.1 eV of the edge, that vertical distance falls to about 1.11 eV. The other spin's edge lies about 1.24 eV lower.", "The remaining notes are on the crystal's structure and ground state.", "The magnetic order is undecided, since the lowest states are too close to rank with confidence."], "on_the_method": {"known_error": "We have no test on magnets or on bands as narrow as its electrons' and holes', whose masses depend strongly on the functional and the U, and whose real carriers often hop as small polarons."}}, "run_times": {"this_property": ["r²SCAN+U single point with band energies, 5 runs (16 atoms, 64 k-points, spin-polarised): from 25 s (bands at 18 k-points) to 3.8 min (bands at 320 k-points) on 16 vCPUs, summing to 6.8 min.", "BoltzTraP2, band interpolation and Boltzmann transport (16 atoms, 6 bands, 44 irreducible k-points): 2 s on 4 vCPUs (AMD EPYC).", "Together these used 1.8 vCPU-hours."]}}